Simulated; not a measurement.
{"formula": "Ca2WMoO6", "space_group": "C2/m", "property": "orbital make-up of the electronic states", "method": {"name": "r²SCAN+U (U = 3 eV on W and 2.7 eV on Mo), with Löwdin's projections of the states", "program": "our DFT code", "known_error": "In our tests on eleven compounds of Cr to Ni, VASP's U, which acts on other orbitals than our DFT code's, gave the d states 1 to 9 points more of the valence edge, in one made the lowest empty state another band's, and moved the d states' centre up by up to 0.4 eV and the anion's p down by up to 0.6 in the five where those were compared, while another choice of orbitals often changes a share by 10 to 60% of itself."}, "notes": ["Our DFT code projects the states on free atoms' orbitals, made orthogonal by Löwdin's method, and our own script averages over energy, so counts and shares are approximate.", "A shell's centre is the mean energy of the middle 80% of its filled states, over all its element's atoms, and its marks are the means around their 10% and 90% points. Its count includes its share of the bonds, so a formally empty shell has one too.", "What a shell has below the lowest energy that is counted, as in the 2s bands of N, O and F, is left out, so its count can be short.", "Energies are from the valence-band top, and states are counted down to −12 eV. A shell may have gaps between its marks, so its centre is a mean and needn't be a level. Weight in a distant band can pull a mark far out, and the centre too.", "The U lowers the filled states of the shell that it acts on and raises the empty ones, so these figures depend on its size.", "The shares of the highest filled and the lowest empty state are means over any states that are degenerate with them. Those within 0.3 eV can differ, since a flatter band nearby can outweigh that state.", "The rest of the states lies in shells that aren't named, such as most elements' outer s, or in no orbital, as between the atoms. Most metals' empty p shells aren't projected on, so their neighbours' counts and shares take in part of that weight.", "The empty d shell of Ca is projected on for the shares, and not for the counts.", "The d shell of Ca is wide enough to take in part of the neighbours' states, so its weight in the filled states can be too high.", "These states are calculated without spin–orbit coupling, which would split W 5d.", "The remaining notes are on the crystal's structure and ground state.", "The gap in r²SCAN+U may be too narrow, but a U on Mo or W can also open a gap in a crystal that is really a metal.", "The magnetic orders were compared without spin–orbit coupling, which is strong on W, and can change which is lowest.", "r²SCAN+U can choose the wrong magnetic order, or give one to a crystal that really has none."], "caution": "The crystal's structure or ground state is in some doubt; see the notes after the results.", "values": {"filled_shells": {"W 5d": {"electrons_per_atom": 3.3, "centre_eV": -5.65, "lower_mark_eV": -7.4, "upper_mark_eV": -0.6}, "Mo 4d": {"electrons_per_atom": 4.1, "centre_eV": -3.78, "lower_mark_eV": -7.1, "upper_mark_eV": -0.9}, "O 2p": {"electrons_per_atom": 5.1, "centre_eV": -4.79, "lower_mark_eV": -7.0, "upper_mark_eV": -2.9}}, "shares_within_0.3_eV_of_the_valence_band_top_percent": {"W 5d": 51, "O 2p": 40, "Ca 3d": 3, "Mo 4d": 2, "the rest": 3}, "shares_within_0.3_eV_of_the_conduction_band_bottom_percent": {"W 5d": 62, "Mo 4d": 20, "O 2p": 11, "Ca 3d": 4, "the rest": 2}, "shares_of_the_highest_filled_state_percent": {"W 5d": 50, "O 2p": 43, "Mo 4d": 3, "Ca 3d": 2, "the rest": 2}, "shares_of_the_lowest_empty_state_percent": {"W 5d": 60, "Mo 4d": 25, "O 2p": 8, "Ca 3d": 5, "the rest": 2}, "other_spins_edge_below_the_valence_band_top_eV": 0.56, "other_spins_edge_above_the_conduction_band_bottom_eV": 0.68, "top_and_bottom_have_opposite_spins": false}, "structure": {"cell": {"a": 9.555, "b": 5.643, "c": 5.609, "beta": 125.7}, "sites": [["Ca", "4i", 0.2508, 0, 0.7771], ["W", "2a", 0, 0, 0], ["Mo", "2d", 0, 0.5, 0.5], ["O", "4i", 0.2349, 0, 0.3418], ["O", "8j", 0.0609, 0.2445, 0.8172]], "relaxed_in": "r²SCAN+U (U = 3 eV on W and 2.7 eV on Mo)", "starting_structure": "a calculated one from the Alexandria database"}, "ground_state": {"method": "r²SCAN+U", "program": "our DFT code", "energy_above_hull_meV_per_atom": 45, "magnetic_order": "ferrimagnetic", "kind_of_order_is_decided_in_this_method": false}, "notes_on_the_results": {"notes": ["The remaining notes are on the crystal's structure and ground state.", "Another structure of this formula, one from the Materials Project in space group P2_1/c, lies 26 meV per atom below the crystal.", "The lowest calculated mixture of competing phases rests on the fitted energy of Mo, with which that metal's compounds are usually off by 0.1 eV for each of its atoms, and seldom by over 0.3. Alloys and other metal-rich compounds of Mo are left out in r²SCAN+U, and one of them might lower the mixture.", "The magnetic order is undecided, since the runs disagree on how the lowest states rank.", "Against the structure on which the magnetic orders were first compared, the lowest one's relaxation strains the crystal by up to 1.9% and shifts atoms by up to 0.05 Å.", "The electrons with a U may settle in several states, and this is the lowest that a search found in this cell."]}, "run_times": {"this_property": ["Our DFT code, r²SCAN+U single point with density of states, 2 runs (10 atoms, 8×8×8 k-mesh, 14×14×14 k-mesh for the density of states, spin-polarised): 1.9 to 2.1 min each on 16 vCPUs (Intel Xeon).", "Of these, the runs added for the analysis of the shells (methods run: r²SCAN+U) used 33 vCPU-minutes.", "Of these, the runs added for the analysis of the band edges (methods run: r²SCAN+U) used 30 vCPU-minutes.", "A calculation may also rest on runs that weren't added for it."]}}